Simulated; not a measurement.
{"formula": "MgMn5O8", "space_group": "I-4m2", "property": "a calculation that gave no result", "of": {"calculation": "magnetocrystalline anisotropy", "settings": {"functional": "r2SCAN", "self-consistent": false}}, "method": {"name": "magnetocrystalline anisotropy, for the crystal as relaxed in r²SCAN+U (U = 1.7 eV on Mn)", "program": "dft"}, "notes": ["The remaining notes are on the crystal's structure and ground state.", "In our tests on oxides, the gap in r²SCAN with a U missed measured ones by 0.5 eV on average, and was about as often too wide as too narrow.", "r²SCAN+U can choose the wrong magnetic order, or give one to a crystal that really has none."], "caution": "The crystal's structure or ground state is in some doubt; see the notes after the results.", "structure": {"cell": {"a": 5.754, "c": 9.415}, "sites": [["Mg", "2a", 0, 0, 0], ["Mn", "2c", 0, 0.5, 0.25], ["Mn", "8i", 0.2512, 0, 0.3757], ["O", "8i", 0.2221, 0, 0.6172], ["O", "8i", 0.2741, 0, 0.129]], "relaxed_in": "r²SCAN+U (U = 1.7 eV on Mn)", "starting_structure": "a calculated one from the Materials Project"}, "ground_state": {"method": "r²SCAN+U", "program": "dft", "energy_above_hull_meV_per_atom": 2, "magnetic_order": "ferrimagnetic", "kind_of_order_is_decided_in_this_method": false}, "notes_on_the_results": {"notes": ["The anisotropy is not settled, since the spins' response to spin–orbit coupling comes out unstable. An unstable response may be the method's fault, or the calculated collinear order may be no minimum.", "The remaining notes are on the crystal's structure and ground state.", "The magnetic order is undecided, since most of the net moment is that of Mn spins, alone or in chains or layers, on which the other spins' couplings largely cancel, and no order was obtained that differs only in that these alternate.", "In its magnetic order, a distortion strains the crystal by up to 0.4% and shifts atoms by up to 0.01 Å, which is averaged out in the structure that is given."]}, "run_times": {"this_calculation": ["r²SCAN single point with force-theorem magnetic anisotropy, stopped by an error, 3 runs (14 atoms, 60 k-points, spin-polarised): 28 to 47 s each on 16 vCPUs (AMD EPYC), summing to 1.9 min."]}}